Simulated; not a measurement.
{"film": "amorphous InGaZnO₄", "defect": "an oxygen vacancy", "method": "Plane-wave PAW DFT in VASP 6.6.1, with the potentials In_d, Ga_d_GW, Zn, O and H, at 450 eV, in a periodic amorphous cell of about 72 metal atoms, made self-consistent at the one k-point (¼, ¼, ¼). Each run begins with a rough one in PBEsol, which in a charged cell gives a BRMIX warning, as it starts from neutral atoms. Every run is a single point at a structure that r²SCAN relaxed in our DFT code, in a cell that a learned potential had quenched. A defect's structure is a minimum from a search about one site. It needn't be the lowest there, nor its charge the stable one. The cell has one defect for about 100 O, and a uniform background cancels any charge. Its O are matched to the perfect film's by the least movement, which also names any vacant site, and a distance from the defect is from the nearest of that site and its H. The O K edge is the absorption of X-rays by one O's 1s electron, in the dipole approximation, as the mean of three polarisations. The cell is made self-consistent, without spin, with a whole 1s electron or half of one taken from that O and from the cell, in the meta-GGA r²SCAN or LAK. With that density held, the empty levels are found at four special k-points. A line's energy is its level, plus the cost in total energy of the whole hole in the same functional, plus one constant for each method, which puts crystalline ZnO's highest peak at 537.6 eV, the median of seven published spectra, which span 1.1 eV. Lines are Gaussians, 1 eV wide at half height, and there are no vibrations or excitations of a second electron. Everything is for 528 to 548 eV. The edge is where the cross-section first reaches 0.25 Mb, the mean energy is weighted by it, and a peak is a maximum that stands out by 3% of the highest. An initial-state shift is the depth of r²SCAN's 1s level with no hole, less the mean in the perfect cell. For that, the levels of the half of the atoms that lie furthest from the defect are aligned with the perfect cell's. The O is the hydroxyl's, or at a vacancy the one within 4 Å whose level the vacancy changes most, up or down. It's compared with the O at the same site of the perfect film. A film's spectrum would be the mean over all its O. In, Ga and Zn count as bonded to O within 2.65, 2.35 and 2.5 Å, and to H within 2.45, 2.2 and 2.25, and H to O within 1.3.", "film's_making": "The film is modelled by 8 cubic, periodic and stoichiometric cells of 168 atoms, with no surface and no hydrogen of their own. A learned potential cooled each from a melt, at 10 K/ps from 1,900 to 700 K, at no pressure. r²SCAN relaxed the cells to zero pressure, though a cube keeps a shear stress of about 1 GPa, and aged them: it put a vacancy (neutral, and +2) or a proton at each O, or a hydride beside each metal atom, relaxed, undid that and relaxed again, and kept any form that was over 0.04 eV lower with no O–O or metal–metal bond. A wider search can still find lower ones. A sputtered or ALD film isn't made so, and its structure may differ.", "known_errors": "At three sites in r²SCAN with a whole hole, a 3×3×3 mesh in place of the four k-points changed the cross-section by 1% on average, and moved the edge and peaks by at most 0.1 eV, though a faint peak can come or go. No larger cell was tried, and no second code has repeated a spectrum.", "lab_check": "Six measured peaks of crystalline β-Ga₂O₃, In₂O₃ and Mg(OH)₂ were compared with our nearest ones. On the scale that we had fixed beforehand, from the highest peaks of ZnO and MgO, r²SCAN's with a whole hole were 1.0 eV off on average, or 30% of the peaks' spacing, which misses our bar of 15%. That matched different peaks of MgO, so after seeing the spectra we set the scale here on ZnO alone. On it the miss is 0.5 eV (15%) with a whole hole in either functional, which is no fresh test. Half a hole does as well on the oxides, but gives no separate first peak in the hydroxide. The heights weren't checked, and we found no measured spectrum of a film like these or of a defect.", "series": "O K edges: oxygen vacancies in amorphous InGaZnO₄", "cell": {"name": "cell 6, site 166", "atoms_with_no_defect": "In24 Ga24 Zn24 O96", "side_Å": 12.75, "film's_density_g/cm³": 5.84}, "charge": "0", "metals_about_the_vacant_site_in_the_perfect_film": "InGaZn2", "atoms_within_4_Å_of_the_defect_or_described_below,_by_their_numbers_in_this_cell,_xyz_in_Å": "the vacant site: 0.00 0.00 0.00; Ga 43: 0.62 1.11 1.25; In 11: 2.18 -0.63 -0.05; O 108: -1.00 0.79 2.08; Zn 57: -2.25 -0.32 1.04; Zn 48: -1.79 0.18 -1.77; O 159: -1.50 -2.05 0.35; O 83: -0.84 1.89 -1.93; O 86: -0.99 -1.30 -2.66; Zn 54: -0.79 -2.81 -1.26; O 165: 1.72 -0.43 -2.66; O 116: 0.36 2.99 1.11; Zn 61: 0.99 1.38 -2.75; O 114: -3.26 0.30 -0.54; O 110: 2.45 -2.16 1.43; In 8: -1.21 3.39 -0.35; O 163: 1.77 1.54 2.77; O 121: 1.10 -3.28 -1.15; Zn 67: -1.19 -0.29 3.74; Ga 26: -1.86 -2.96 1.92; Ga 34: 0.53 -1.42 -3.70", "O": "atom 114", "is": "the most changed O within 4 Å", "neighbours_(and_how_many_O_each_metal_has)": "Ga at 1.92 Å (5 O), Zn at 1.92 Å (3 O), Zn at 1.97 Å (4 O)", "from_the_defect_Å": 3.32, "in_the_perfect_film": "Ga at 1.86 Å (5 O), Zn at 1.93 Å (4 O), Zn at 1.98 Å (5 O)", "moved_from_there_Å": 0.29, "initial-state_shift_in_r²SCAN_eV": 0.24, "of_which_the_change_from_the_perfect_film_eV": 0.78, "absorption_in_the_perfect_film": {"cross-section_in_Mb_at_every_0.5_eV_from_528_eV": {"r²SCAN, whole hole": "0.00 0.00 0.00 0.00 0.01 0.03 0.07 0.16 0.29 0.44 0.66 0.92 1.16 1.14 0.90 0.73 0.76 0.68 0.55 0.52 0.52 0.55 0.61 0.70 0.86 0.81 0.57 0.45 0.40 0.38 0.37 0.38 0.37 0.35 0.35 0.39 0.40 0.36 0.35 0.36 0.35", "r²SCAN, half a hole": "0.00 0.00 0.00 0.01 0.03 0.06 0.12 0.20 0.29 0.41 0.56 0.79 1.07 1.17 1.02 0.94 0.91 0.80 0.73 0.65 0.60 0.61 0.67 0.88 1.10 1.01 0.76 0.59 0.52 0.51 0.51 0.48 0.43 0.41 0.44 0.46 0.43 0.41 0.41 0.40 0.38", "LAK, whole hole": "0.00 0.00 0.00 0.00 0.01 0.03 0.08 0.18 0.30 0.48 0.71 0.96 1.14 1.08 0.83 0.68 0.72 0.66 0.53 0.49 0.51 0.55 0.60 0.66 0.80 0.78 0.57 0.44 0.40 0.38 0.37 0.37 0.36 0.34 0.35 0.38 0.39 0.36 0.35 0.35 0.33"}, "peaks_in_eV_(and_Mb)": {"r²SCAN, whole hole": "534.2 (1.18), 540.2 (0.88), 545.8 (0.40)", "r²SCAN, half a hole": "534.4 (1.18), 540.1 (1.11), 545.4 (0.46)", "LAK, whole hole": "534.1 (1.15), 536.1 (0.72), 540.2 (0.83), 545.8 (0.39)"}, "edge_eV": {"r²SCAN, whole hole": 531.86, "r²SCAN, half a hole": 531.8, "LAK, whole hole": 531.8}, "mean_energy_eV": {"r²SCAN, whole hole": 538.58, "r²SCAN, half a hole": 538.84, "LAK, whole hole": 538.54}}, "absorption_with_the_defect": {"cross-section_in_Mb_at_every_0.5_eV_from_528_eV": {"r²SCAN, whole hole": "0.00 0.00 0.00 0.00 0.00 0.01 0.04 0.13 0.33 0.61 0.91 1.11 1.14 1.09 0.90 0.71 0.62 0.58 0.51 0.47 0.51 0.54 0.54 0.57 0.63 0.68 0.66 0.60 0.53 0.49 0.45 0.39 0.36 0.34 0.32 0.31 0.33 0.34 0.33 0.32 0.31", "r²SCAN, half a hole": "0.00 0.00 0.00 0.00 0.00 0.02 0.07 0.19 0.37 0.57 0.80 0.97 1.17 1.27 1.13 0.92 0.81 0.70 0.61 0.63 0.64 0.59 0.60 0.69 0.79 0.83 0.80 0.71 0.65 0.60 0.54 0.50 0.47 0.42 0.40 0.41 0.41 0.38 0.35 0.33 0.34", "LAK, whole hole": "0.00 0.00 0.00 0.00 0.00 0.01 0.05 0.15 0.36 0.66 0.97 1.12 1.11 1.03 0.82 0.65 0.58 0.56 0.50 0.46 0.49 0.52 0.54 0.57 0.60 0.64 0.62 0.57 0.51 0.47 0.44 0.38 0.36 0.33 0.31 0.30 0.32 0.33 0.32 0.32 0.31"}, "peaks_in_eV_(and_Mb)": {"r²SCAN, whole hole": "534.0 (1.14), 540.6 (0.68)", "r²SCAN, half a hole": "534.4 (1.27), 540.5 (0.83)", "LAK, whole hole": "533.6 (1.12), 540.6 (0.64)"}, "edge_eV": {"r²SCAN, whole hole": 531.82, "r²SCAN, half a hole": 531.67, "LAK, whole hole": 531.77}, "mean_energy_eV": {"r²SCAN, whole hole": 538.42, "r²SCAN, half a hole": 538.62, "LAK, whole hole": 538.36}}, "change_from_the_perfect_film_eV": {"edge": {"r²SCAN, whole hole": -0.03, "r²SCAN, half a hole": -0.14, "LAK, whole hole": -0.03}, "mean energy": {"r²SCAN, whole hole": -0.16, "r²SCAN, half a hole": -0.22, "LAK, whole hole": -0.18}}, "run_times": ["r²SCAN ground state, with core levels and field gradients, in VASP, 2 runs (167 to 168 atoms): 464 to 497 s each on 16 vCPUs (AMD EPYC, Intel Xeon).", "r²SCAN single point with a core hole, and its absorption at that density, in VASP, 2 runs (167 to 168 atoms): 2,140 to 3,035 s each on 16 vCPUs (Intel Xeon).", "r²SCAN single point with half a core hole, and its absorption at that density, in VASP, 2 runs (167 to 168 atoms): 1,370 to 1,715 s each on 16 vCPUs (Intel Xeon).", "LAK single point with a core hole, and its absorption at that density, in VASP, 2 runs (167 to 168 atoms): 2,099 to 2,253 s each on 16 vCPUs (AMD EPYC, Intel Xeon).", "LAK ground state, with core levels and field gradients, in VASP, 2 runs (167 to 168 atoms): 847 to 895 s each on 16 vCPUs (AMD EPYC, Intel Xeon)."]}